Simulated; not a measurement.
{"formula": "YZr2RhPt2Zn3", "space_group": "Amm2", "property": "orbital make-up of the electronic states", "method": {"name": "r²SCAN, with Löwdin's projections of the states", "program": "our DFT code", "known_error": "In our tests on 61 crystals, our DFT code and VASP agreed within 0.05 eV on a centre and 1 point on a share nine times in ten, but another choice of orbitals often changes a share by 10 to 60% of itself, and typically moves a centre by 0.1 eV, or by 0.3 for an early metal's d and 0.7 for a metal's p."}, "notes": ["Our DFT code projects the states on free atoms' orbitals, made orthogonal by Löwdin's method, and our own script averages over energy, so counts and shares are approximate.", "A shell's centre is the mean energy of the middle 80% of its filled states, over all its element's atoms, and its marks are the means around their 10% and 90% points. Its count includes its share of the bonds, so a formally empty shell has one too.", "In our tests against measurement (in arXiv:1505.05245 and arXiv:2007.11150), r²SCAN put the d states of Zn and Cd 1.6 to 3.2 eV too high.", "Energies are from the Fermi level, and states are counted down to −12 eV, or −17 for Y 4d, Zr 4d and Zn 3d. A shell may have gaps between its marks, so its centre is a mean and needn't be a level. Weight in a distant band can pull a mark far out, and the centre too.", "Densities of states are of both spins, and are converged to about 5%, except beside narrow peaks and in dips. Those at the Fermi level are averaged over about 0.1 eV, so beside a steep edge they take in its tail.", "The rest of the states lies in shells that aren't named, such as most elements' outer s, or in no orbital, as between the atoms. Most metals' empty p shells aren't projected on, so their neighbours' counts and shares take in part of that weight.", "The d shell of Y is wide enough to take in part of the neighbours' states, so its weight in the filled states and at the Fermi level can be too high.", "These states are calculated without spin–orbit coupling, which would split Pt 5d."], "values": {"filled_shells": {"Y 4d": {"electrons_per_atom": 2.4, "centre_eV": -2.72, "lower_mark_eV": -5.9, "upper_mark_eV": -0.3}, "Zr 4d": {"electrons_per_atom": 3.1, "centre_eV": -2.54, "lower_mark_eV": -5.5, "upper_mark_eV": -0.2}, "Rh 4d": {"electrons_per_atom": 8.7, "centre_eV": -2.45, "lower_mark_eV": -4.3, "upper_mark_eV": -1.3}, "Pt 5d": {"electrons_per_atom": 9.0, "centre_eV": -3.96, "lower_mark_eV": -5.2, "upper_mark_eV": -2.7}, "Zn 3d": {"electrons_per_atom": 9.9, "centre_eV": -7.26, "lower_mark_eV": -7.5, "upper_mark_eV": -6.9}}, "states_at_the_fermi_level_per_eV_per_atom": 0.75, "mean_states_per_eV_per_atom_in_ranges_from_the_fermi_level": {"−1.5 to 0 eV": 0.48, "−0.3 to 0 eV": 0.73, "0 to 0.3 eV": 0.68, "0 to 1.5 eV": 0.58}, "shares_at_the_fermi_level_percent": {"Zr 4d": 38, "Y 4d": 15, "Rh 4d": 8, "Pt 5d": 6, "Zn 3d": 1, "the rest": 33}, "states_at_the_fermi_level_per_eV_per_atom_of_its_element": {"Y 4d": 0.99, "Zr 4d": 1.29, "Rh 4d": 0.55, "Pt 5d": 0.19, "Zn 3d": 0.012}}, "structure": {"cell": {"a": 3.613, "b": 12.433, "c": 7.154}, "sites": [["Y", "2a", 0, 0, 0], ["Zr", "4d", 0, 0.1989, 0.4017], ["Rh", "2a", 0, 0, 0.5945], ["Pt", "4e", 0.5, 0.1723, 0.1046], ["Zn", "2b", 0.5, 0, 0.3433], ["Zn", "4e", 0.5, 0.1289, 0.728]], "relaxed_in": "r²SCAN", "starting_structure": "a calculated one from the Open Quantum Materials Database"}, "ground_state": {"method": "r²SCAN", "program": "our DFT code", "energy_above_hull_meV_per_atom": 62, "magnetic_order": "none"}, "notes_on_the_results": {"notes": ["Within 1.5 eV of the Fermi level the density of states, per eV and atom and averaged over about 0.1 eV, is highest (0.75) at the Fermi level. Within 1.5 eV of the Fermi level it is lowest (0.21) at −1.30 eV."]}, "run_times": {"this_property": ["Our DFT code, r²SCAN single point with density of states (9 atoms, 360 k-points, 2,178-point k-mesh for the density of states): 52 s on 16 vCPUs (AMD EPYC)."]}}